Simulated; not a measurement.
{"material": "amorphous SiO₂/largely crystalline HfO₂ with an oxide layer of Sc, at 10.9×10¹⁴ cations/cm²", "family": "thinner and thicker dipole layers between amorphous silica and largely crystalline hafnia", "design": {"dopant": "Sc", "codopant": null, "share": 50, "cations": 12}, "added_cations_1e14_per_cm2": {"Sc": 10.88}, "method": "Learned potentials made this structure. NEP89 quenched the two films, and PET-MAD relaxed them, and then, with every mass set to 25 u, melted the middle of the stack at 5000 K, held it at 3200 K for 4.5 ps, cooled it to 1400 K in 9 ps and then to 100 K, and relaxed it. r²SCAN at 500 eV (PAW, Γ point, dipole correction) then relaxed it for up to 12 steps, towards 0.12 eV/Å. Atoms tagged 0 stayed where the potentials put them, and those tagged 2 moved as one body. The undoped stacks' and crystalline oxides' values were calculated beforehand in the DFT code, with the same PAW files. A threshold shift is the vacuum step of a blank, which is the same stack with a layer of HfO₂, less this stack's. The blank's layer has as many cations as this one. What HSE06 adds to the blank is taken from a blank with eight. No cell was tested for whether bonds still join the silica to the hafnia.", "check_against_measurements": "At this dose the method failed its check. With La, Al and Y, mean shifts from the blank were 0.37 V off, where predicting no shift gives 0.29, though the three came out in the measured order. From the stack with no layer, which wasn't the check's zero, they were 0.20 V off. The measured values were interpolated or scaled from other doses, and the other elements and quantities are unchecked at this one. Measured with Sc alone, in other stacks: −0.05 V for a whole film of its oxide, with fixed charge taken out (Adachi et al., ECS Transactions 11(4), 157, 2007).", "limits": "There is no silicon channel, gate metal or fixed charge, and the layer was put at the interface by hand. The potentials have no explicit long-range electrostatics. PET-MAD's energies favour large dipoles more than r²SCAN's do, so it probably exaggerates differences between layers. The slab's free faces can set its gap. The melt's height is fixed by an assumed volume for each oxide, which the added thickness mostly repeats.", "note": "This is one small glass. Its step scatters from glass to glass by 0.6 to 1.2 V, depending on the layer, so only the mean of many is a prediction. A state's shares are as the DFT code divides it among the atoms, and another division would give other shares.", "zero_of_the_shifts": "The blank only adds HfO₂ to HfO₂, which should shift nothing, yet its vacuum step lies 0.41 ± 0.05 V from that of the stack with no layer, for an unknown cause. So the zero of these shifts is unsure by about that much, and those from the blank were mostly more negative than the measured ones. This layer's mean shift is negative from the blank and positive from the stack with no layer, so the calculation doesn't show which way it moves a threshold.", "threshold_shift_of_all_cells_V": {"mean": -0.152, "standard_error": 0.078, "cells": 127, "mean_from_the_stack_with_no_layer": 0.263}, "r2SCAN": {"vacuum_step_hafnia_less_silica_eV": -1.742, "slab_gap_eV": 3.646, "highest_filled_state_shares": {"Si": 0.02, "O": 0.95, "Hf": 0.0, "Sc": 0.03}, "lowest_empty_state_shares": {"Si": 0.01, "O": 0.35, "Hf": 0.04, "Sc": 0.6}, "threshold_shift_V": -0.334, "largest_force_left_eV_per_angstrom": 0.096, "dopants": {"Sc": {"effective_coordination_number": 4.7, "oxygen_bond_angstrom": 2.066, "share_of_its_oxygens_on_Si": 0.56, "share_of_its_oxygens_on_Hf": 0.39}}, "Si_O_Si_bridges": 38, "oxygens_on_one_Si": 20, "O_O_bonds": 0}, "structure_from_the_learned_potentials": {"cell_angstrom": [10.5, 10.5, 30.0], "elements": "Si Si Si O O Si O Si O O O O O Si O Si O Si O O O Si O O Si O O O O O Si Si Si O Si Si O Si O O O O Si O Si O O O O O Si Si O O O Si Si O O O Si O O Si O O O O O O O O Hf O O O Hf O O O O O O O O O O O Hf Hf O O O O Hf O Hf Hf Hf Hf Hf O O O O Hf O Hf O Hf Hf O O O O Hf O O Hf O Hf Hf Hf O O Hf Hf O Hf Hf O O O O Hf O O O O O O O O O O O Sc O Sc Sc O Sc O O Sc O O Sc Sc O Sc O Sc Sc O Sc O O O O O O Sc O", "tags": "100000100111101010100010000011111100110000011010001111111110111101101000122212212212222111111221112121211212122211211122211221112212212111221221111111111111111111111111111111", "positions_angstrom": [[3.289, 2.763, 14.121], [4.351, 6.326, 8.945], [2.448, 8.462, 8.096], [2.838, 4.144, 6.256], [7.627, 9.33, 5.398], [5.653, 1.527, 7.845], [5.129, 0.786, 9.157], [7.677, 0.293, 6.092], [6.146, 0.677, 6.526], [4.013, 4.184, 13.869], [8.655, 7.444, 12.987], [3.707, 6.612, 10.443], [10.449, 5.356, 12.696], [7.079, 5.138, 6.198], [7.569, 9.462, 11.533], [1.261, 4.443, 6.506], [1.301, 5.844, 10.094], [0.442, 7.311, 6.446], [5.322, 8.939, 10.335], [1.574, 8.473, 6.712], [0.241, 3.421, 5.704], [9.214, 2.897, 6.021], [9.795, 3.203, 11.494], [8.537, 1.519, 5.362], [8.112, 7.9, 6.028], [5.745, 7.101, 8.786], [7.882, 7.853, 7.649], [10.353, 6.924, 7.897], [9.456, 5.249, 9.928], [9.858, 0.814, 12.583], [2.133, 7.12, 10.531], [9.077, 1.741, 11.445], [10.303, 7.939, 15.966], [1.794, 7.531, 12.04], [7.291, 6.694, 8.638], [4.309, 4.074, 6.934], [5.237, 0.224, 12.91], [7.415, 6.416, 12.961], [3.362, 9.729, 8.444], [4.557, 2.524, 7.247], [8.149, 4.062, 5.637], [8.451, 0.153, 7.51], [8.473, 1.536, 8.379], [0.052, 8.917, 14.67], [4.3, 10.068, 9.765], [7.405, 5.312, 7.79], [1.66, 8.308, 9.53], [3.285, 7.091, 8.01], [7.002, 2.208, 8.448], [9.685, 7.836, 5.594], [5.044, 8.292, 16.14], [9.405, 4.756, 11.538], [7.68, 7.242, 10.125], [1.178, 8.051, 16.825], [4.347, 2.004, 15.125], [4.781, 0.842, 16.139], [6.684, 8.273, 10.994], [9.1, 1.266, 9.863], [4.526, 7.171, 15.045], [4.376, 4.826, 8.369], [3.678, 0.233, 12.602], [7.907, 5.119, 12.071], [3.004, 1.694, 12.941], [0.204, 5.623, 8.941], [0.984, 4.418, 8.125], [3.36, 10.476, 11.012], [6.164, 7.244, 12.226], [9.368, 2.627, 7.619], [7.579, 1.868, 12.001], [7.318, 6.586, 5.464], [1.026, 5.926, 5.868], [5.529, 4.662, 6.009], [1.344, 9.884, 20.566], [3.86, 6.384, 22.816], [6.347, 1.138, 24.575], [3.86, 9.884, 22.817], [6.611, 2.907, 20.535], [6.389, 6.385, 22.618], [1.142, 6.38, 22.639], [7.812, 4.687, 20.628], [6.346, 4.636, 24.572], [3.548, 1.131, 24.636], [5.268, 1.158, 20.961], [8.787, 8.132, 24.638], [1.102, 4.631, 24.595], [6.347, 8.141, 24.568], [9.116, 2.878, 22.824], [8.808, 1.207, 17.17], [6.656, 9.879, 20.506], [4.0, 8.123, 19.359], [5.238, 2.875, 19.001], [7.796, 8.096, 20.634], [3.561, 0.793, 17.211], [6.389, 9.891, 22.614], [2.399, 6.382, 24.219], [6.957, 5.935, 14.448], [1.394, 6.348, 20.504], [9.258, 4.688, 19.126], [10.234, 1.129, 23.118], [9.224, 1.103, 19.175], [7.64, 9.883, 24.203], [2.516, 8.086, 20.783], [1.144, 9.883, 22.638], [2.57, 4.608, 20.565], [3.943, 4.987, 16.982], [2.398, 2.88, 24.218], [5.222, 6.404, 19.076], [10.231, 4.629, 23.121], [7.997, 6.404, 18.695], [7.64, 6.382, 24.205], [2.398, 9.882, 24.219], [9.116, 9.88, 22.822], [10.475, 8.213, 20.906], [2.547, 1.193, 20.704], [6.391, 2.881, 22.616], [1.386, 2.901, 20.467], [5.276, 4.613, 20.92], [7.777, 1.111, 20.665], [7.639, 2.879, 24.204], [3.547, 8.132, 24.635], [4.978, 4.634, 23.099], [4.047, 4.652, 19.069], [6.652, 6.366, 20.481], [1.144, 2.876, 22.636], [3.862, 2.883, 22.82], [9.234, 8.114, 19.179], [4.006, 1.137, 19.29], [2.694, 2.858, 18.701], [4.977, 8.136, 23.097], [4.979, 1.134, 23.098], [2.721, 9.851, 19.049], [1.103, 8.133, 24.596], [8.786, 4.629, 24.636], [5.284, 8.141, 20.984], [10.232, 8.132, 23.12], [8.005, 2.889, 18.983], [0.013, 1.126, 20.916], [8.021, 9.851, 18.855], [1.103, 1.133, 24.595], [8.789, 1.128, 24.637], [0.034, 4.57, 20.908], [9.117, 6.381, 22.826], [3.546, 4.633, 24.633], [5.234, 9.89, 19.078], [10.482, 6.401, 19.053], [2.696, 6.429, 18.855], [1.483, 2.815, 17.014], [2.993, 9.527, 13.488], [7.168, 0.231, 12.933], [0.824, 4.909, 14.685], [6.519, 4.496, 16.493], [1.81, 9.958, 17.244], [8.205, 0.006, 14.798], [3.835, 8.197, 17.237], [2.503, 6.376, 16.786], [1.832, 3.089, 14.829], [0.907, 0.897, 16.242], [7.551, 2.87, 17.046], [5.114, 5.104, 15.25], [6.558, 8.028, 16.597], [10.123, 0.398, 14.491], [8.962, 4.444, 17.107], [7.648, 10.059, 16.68], [3.292, 7.639, 13.444], [0.112, 2.831, 18.825], [0.026, 7.356, 13.214], [1.216, 4.78, 16.652], [9.111, 8.361, 16.979], [6.23, 1.201, 16.763], [1.935, 6.534, 14.534], [5.014, 9.827, 15.56], [9.871, 6.499, 15.318], [7.853, 6.051, 16.447], [0.149, 9.932, 18.86]]}, "structure_after_r2SCAN": {"cell_angstrom": [10.5, 10.5, 30.0], "elements": "Si Si Si O O Si O Si O O O O O Si O Si O Si O O O Si O O Si O O O O O Si Si Si O Si Si O Si O O O O Si O Si O O O O O Si Si O O O Si Si O O O Si O O Si O O O O O O O O Hf O O O Hf O O O O O O O O O O O Hf Hf O O O O Hf O Hf Hf Hf Hf Hf O O O O Hf O Hf O Hf Hf O O O O Hf O O Hf O Hf Hf Hf O O Hf Hf O Hf Hf O O O O Hf O O O O O O O O O O O Sc O Sc Sc O Sc O O Sc O O Sc Sc O Sc O Sc Sc O Sc O O O O O O Sc O", "tags": "100000100111101010100010000011111100110000011010001111111110111101101000122212212212222111111221112121211212122211211122211221112212212111221221111111111111111111111111111111", "positions_angstrom": [[3.335, 2.908, 13.908], [4.351, 6.326, 8.945], [2.448, 8.462, 8.096], [2.838, 4.144, 6.256], [7.627, 9.33, 5.398], [5.653, 1.527, 7.845], [5.118, 0.81, 9.165], [7.677, 0.293, 6.092], [6.146, 0.677, 6.526], [4.077, 4.31, 13.627], [8.634, 7.562, 12.832], [3.693, 6.611, 10.44], [10.438, 5.485, 12.605], [7.079, 5.138, 6.198], [7.527, 9.568, 11.397], [1.261, 4.443, 6.506], [1.28, 5.843, 10.101], [0.442, 7.311, 6.446], [5.266, 8.946, 10.307], [1.574, 8.473, 6.712], [0.241, 3.421, 5.704], [9.214, 2.897, 6.021], [9.858, 3.286, 11.452], [8.537, 1.519, 5.362], [8.112, 7.9, 6.028], [5.745, 7.101, 8.786], [7.882, 7.853, 7.649], [10.353, 6.924, 7.897], [9.426, 5.282, 9.864], [9.985, 0.91, 12.533], [2.121, 7.125, 10.492], [9.157, 1.815, 11.426], [10.368, 8.092, 15.787], [1.795, 7.626, 11.973], [7.291, 6.694, 8.638], [4.309, 4.074, 6.934], [5.212, 0.376, 12.745], [7.43, 6.496, 12.828], [3.362, 9.729, 8.444], [4.557, 2.524, 7.247], [8.149, 4.062, 5.637], [8.451, 0.153, 7.51], [8.473, 1.536, 8.379], [0.121, 9.066, 14.499], [4.274, 10.094, 9.749], [7.405, 5.312, 7.79], [1.634, 8.301, 9.496], [3.285, 7.091, 8.01], [7.002, 2.208, 8.448], [9.685, 7.836, 5.594], [5.136, 8.406, 15.913], [9.415, 4.82, 11.473], [7.685, 7.282, 10.105], [1.238, 8.168, 16.646], [4.425, 2.15, 14.89], [4.898, 0.994, 15.894], [6.668, 8.333, 10.919], [9.113, 1.306, 9.86], [4.624, 7.284, 14.83], [4.376, 4.826, 8.369], [3.644, 0.326, 12.515], [7.91, 5.166, 11.994], [2.979, 1.801, 12.785], [0.205, 5.629, 8.92], [0.984, 4.418, 8.125], [3.283, 10.478, 10.96], [6.148, 7.306, 12.146], [9.368, 2.627, 7.619], [7.677, 1.966, 12.028], [7.318, 6.586, 5.464], [1.026, 5.926, 5.868], [5.529, 4.662, 6.009], [1.446, 10.026, 20.288], [3.98, 6.525, 22.534], [6.468, 1.278, 24.293], [3.98, 10.024, 22.536], [6.732, 3.04, 20.249], [6.51, 6.525, 22.336], [1.263, 6.521, 22.358], [7.922, 4.813, 20.349], [6.467, 4.776, 24.291], [3.668, 1.271, 24.354], [5.383, 1.282, 20.685], [8.907, 8.272, 24.357], [1.222, 4.771, 24.314], [6.468, 8.281, 24.286], [9.237, 3.018, 22.542], [8.927, 1.31, 16.846], [6.761, 10.022, 20.225], [4.099, 8.264, 19.099], [5.336, 3.012, 18.753], [7.901, 8.234, 20.37], [3.684, 0.906, 16.959], [6.509, 10.032, 22.332], [2.519, 6.522, 23.937], [7.011, 6.025, 14.318], [1.499, 6.492, 20.23], [9.37, 4.817, 18.851], [10.355, 1.27, 22.837], [9.336, 1.232, 18.877], [7.76, 10.023, 23.921], [2.624, 8.231, 20.527], [1.264, 10.023, 22.356], [2.673, 4.743, 20.303], [3.996, 5.1, 16.743], [2.519, 3.02, 23.937], [5.324, 6.545, 18.794], [10.352, 4.769, 22.839], [8.101, 6.527, 18.443], [7.76, 6.522, 23.924], [2.519, 10.022, 23.938], [9.237, 10.02, 22.54], [10.586, 8.353, 20.639], [2.657, 1.33, 20.448], [6.512, 3.021, 22.334], [1.493, 3.032, 20.196], [5.391, 4.764, 20.645], [7.893, 1.256, 20.386], [7.76, 3.019, 23.923], [3.667, 8.272, 24.353], [5.098, 4.774, 22.818], [4.15, 4.786, 18.818], [6.758, 6.5, 20.193], [1.264, 3.016, 22.355], [3.983, 3.023, 22.538], [9.337, 8.253, 18.926], [4.113, 1.276, 19.03], [2.805, 2.982, 18.455], [5.098, 8.276, 22.815], [5.1, 1.274, 22.817], [2.83, 9.992, 18.798], [1.223, 8.273, 24.314], [8.906, 4.769, 24.355], [5.393, 8.284, 20.704], [10.353, 8.272, 22.839], [8.12, 3.014, 18.695], [0.114, 1.272, 20.633], [8.114, 10.0, 18.601], [1.224, 1.274, 24.314], [8.91, 1.268, 24.356], [0.138, 4.697, 20.624], [9.237, 6.522, 22.545], [3.666, 4.774, 24.352], [5.353, 10.028, 18.786], [10.58, 6.542, 18.79], [2.806, 6.578, 18.617], [1.584, 2.961, 16.796], [3.05, 9.625, 13.473], [7.136, 0.302, 12.83], [0.851, 5.052, 14.534], [6.573, 4.611, 16.339], [1.943, 10.069, 16.977], [8.195, 0.03, 14.616], [3.892, 8.372, 16.97], [2.56, 6.504, 16.553], [1.903, 3.258, 14.65], [1.03, 1.036, 16.053], [7.682, 3.008, 16.756], [5.183, 5.184, 15.052], [6.62, 8.085, 16.422], [10.115, 0.538, 14.45], [9.063, 4.569, 16.818], [7.622, 10.154, 16.468], [3.343, 7.73, 13.287], [0.221, 2.957, 18.543], [-0.004, 7.513, 13.065], [1.268, 4.927, 16.495], [9.17, 8.526, 16.772], [6.323, 1.4, 16.529], [2.023, 6.629, 14.414], [5.253, 9.964, 15.379], [9.932, 6.664, 15.126], [7.899, 6.18, 16.25], [0.249, 10.066, 18.593]]}, "run_times": ["melt and quench of 2 cells with the learned potential PET-MAD, 64 runs (174 atoms): 2,165 to 7,647 s each on 4 vCPUs (AMD EPYC, Intel Xeon).", "r²SCAN relaxation, 128 runs (174 atoms): 92 to 1,336 s each on 16 vCPUs (AMD EPYC, Intel Xeon).", "HSE06 single point, 4 runs (174 atoms): 486 to 856 s each on 16 vCPUs (AMD EPYC, Intel Xeon)."]}